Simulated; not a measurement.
{"formula": "ZnIn2VO6", "space_group": "P1", "property": "magnetic ordering temperature, exchange couplings and magnons", "method": {"name": "r²SCAN+U (U = 1 eV on V) fit to collinear orders' energies, with a classical Monte Carlo", "program": "The DFT code and UppASD 6.0.2", "known_error": "On oxides and fluorides with a U it was mostly too low, and came within a quarter of the measured ordering temperature for 7 of 9 in our first test but only 1 of 11 in a second, where it gave 0.1 to 2 times the measured one, and it was far too high for a ferromagnetic iodide."}, "notes": ["The couplings are from the energies of collinear orders, with the relaxed crystal held. 20 runs were made, in cells of up to 40 atoms. The k-meshes have 24 to 60 points.", "The Curie–Weiss temperature is much rougher than an ordering temperature, and can have the wrong sign where couplings compete.", "A coupling's neighbours are the number of such pairs that an atom of its first site has, on average.", "With the same couplings, quantum spins S would have mean-field and Curie–Weiss temperatures (S + 1)/S times as large as these classical ones.", "With a U the couplings and magnons may still be too strong. Classical spins order too low, which can hide that in the temperature.", "The remaining notes are on the crystal's structure and ground state.", "r²SCAN+U can choose the wrong magnetic order, or give one to a crystal that really has none.", "A U can give moments to a compound with one d electron that really has none, as it does the metal SrVO₃, and VO₂, whose ions really pair."], "values": {"curie_temperature_K": 9.7, "mean_field_temperature_K": 13, "curie_weiss_temperature_K": 13, "model_keeps_the_order": true, "magnon_bandwidth_meV": 10, "spin_wave_stiffness_meV_Å2": 29, "exchange_stiffness_pJ_per_m": 0.1, "mean_spins_with_what_they_induce_μB": {"V": 1.0}, "chief_couplings": [{"pair": "V–V", "distance_Å": 5.21, "neighbours": 2, "J_meV": 0.33}, {"pair": "V–V", "distance_Å": 5.32, "neighbours": 2, "J_meV": 0.53}, {"pair": "V–V", "distance_Å": 5.4, "neighbours": 2, "J_meV": 0.45}, {"pair": "V–V", "distance_Å": 5.57, "neighbours": 2, "J_meV": 0.1}, {"pair": "V–V", "distance_Å": 5.61, "neighbours": 2, "J_meV": 0.2}, {"pair": "V–V", "distance_Å": 5.69, "neighbours": 2, "J_meV": 0.06}]}, "structure": {"cell": {"a": 5.214, "b": 5.319, "c": 5.572, "alpha": 117.06, "beta": 91.66, "gamma": 118.38}, "sites": [["Zn", "1a", 0, 0, 0], ["In", "1a", 0.2211, 0.4751, 0.6859], ["In", "1a", 0.7086, 0.4615, 0.1906], ["V", "1a", 0.51, 0.0433, 0.5572], ["O", "1a", 0.1424, 0.6129, 0.3916], ["O", "1a", 0.3074, 0.2309, 0.8511], ["O", "1a", 0.3768, 0.2051, 0.3535], ["O", "1a", 0.6232, 0.9632, 0.8582], ["O", "1a", 0.7528, 0.9523, 0.3745], ["O", "1a", 0.8749, 0.5299, 0.8453]], "relaxed_in": "r²SCAN+U (U = 1 eV on V)", "starting_structure": "a calculated one from the Alexandria database"}, "ground_state": {"method": "r²SCAN+U", "program": "dft", "energy_above_hull_meV_per_atom": 57, "magnetic_order": "ferromagnetic"}, "notes_on_the_results": {"notes": ["They are fitted to E = −Σ J e·e over pairs of unit vectors, so a positive J favours parallel spins. There are 7 couplings, out to 7.5 Å, which take in those of longer bonds. Of the couplings, 1 is too small to tell from none, and taken as none. The fit misses the energies by 0.02 meV per spin, where those energies span 2.5 meV per spin.", "All of one atom's couplings add up to: V +3.34 meV.", "In the model this order is stable against every small turn, so no spiral, canting or other order lies lower.", "The magnons are from linear spin-wave theory without anisotropy. Their stiffness is the geometric mean of three principal values that run from 15 to 46 meV Å²."]}, "run_times": {"this_property": ["r²SCAN+U single point, 20 runs (spin-polarised): from 11 s (20 atoms, 48 k-points) to 58 s (40 atoms, 24 k-points) on 16 vCPUs, summing to 6.2 min.", "UppASD, classical Heisenberg Monte Carlo temperature scan with the model's ground state and spin waves (1 spin and 6 couplings per cell, supercells of some thousands of spins): 14 s on 16 vCPUs (Intel Xeon).", "Together these used 1.7 vCPU-hours."]}}